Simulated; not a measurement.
{"material": "amorphous SiO₂/largely crystalline HfO₂ with an oxide layer of Cs", "family": "dipole layers between amorphous silica and largely crystalline hafnia", "design": {"dopant": "Cs", "codopant": null, "share": 50}, "added_cations_1e14_per_cm2": {"Cs": 7.26}, "method": "Learned potentials made this structure. NEP89 quenched the two films, and PET-MAD relaxed them, and then, with every mass set to 25 u, melted the middle of the stack at 5000 K, held it at 3200 K for 4.5 ps, cooled it to 1400 K in 9 ps and then to 100 K, and relaxed it. r²SCAN at 500 eV (PAW, Γ point, dipole correction) then relaxed it for up to 12 steps, towards 0.12 eV/Å. Atoms tagged 0 stayed where the potentials put them, and those tagged 2 moved as one body. The undoped stacks' and crystalline oxides' values were calculated beforehand in the DFT code, with the same PAW files. A threshold shift is the vacuum step of a blank, which is the same stack with a layer of HfO₂, less this stack's.", "check_against_measurements": "This method missed its check: for six elements, differences between mean shifts were 0.32 V off, where 0.25 was allowed and predicting no change gives 0.44. That supports a large change's direction, and not its size. The other quantities are unchecked. No measured shift was compared for Cs.", "limits": "There is no silicon channel, gate metal or fixed charge, and the layer was put at the interface by hand. The potentials have no explicit long-range electrostatics. PET-MAD's energies favour large dipoles more than r²SCAN's do, so it probably exaggerates differences between layers. The slab's free faces can set its gap. The melt's height is fixed by an assumed volume for each oxide, which the added thickness mostly repeats.", "note": "This is one small glass. Its step scatters from glass to glass by 0.6 to 1.2 V, depending on the layer, so only the mean of many is a prediction. A state's shares are as the DFT code divides it among the atoms, and another division would give other shares.", "zero_of_the_shifts": "The blank only adds HfO₂ to HfO₂, which should shift nothing, yet its vacuum step lies 0.26 ± 0.05 V from that of the stack with no layer, for an unknown cause. So the zero of these shifts is unsure by about that much, and those from the blank were mostly more negative than the measured ones.", "threshold_shift_of_all_cells_V": {"mean": -2.41, "standard_error": 0.131, "cells": 118, "mean_from_the_stack_with_no_layer": -2.133}, "r2SCAN": {"vacuum_step_hafnia_less_silica_eV": 1.017, "slab_gap_eV": 3.08, "highest_filled_state_shares": {"Si": 0.0, "O": 0.95, "Hf": 0.05, "Cs": 0.0}, "lowest_empty_state_shares": {"Si": 0.22, "O": 0.64, "Hf": 0.01, "Cs": 0.13}, "threshold_shift_V": -2.929, "largest_force_left_eV_per_angstrom": 0.103, "dopants": {"Cs": {"effective_coordination_number": 4.7, "oxygen_bond_angstrom": 3.028, "share_of_its_oxygens_on_Si": 0.5, "share_of_its_oxygens_on_Hf": 0.5}}, "Si_O_Si_bridges": 46, "oxygens_on_one_Si": 4, "O_O_bonds": 0}, "structure_from_the_learned_potentials": {"cell_angstrom": [10.5, 10.5, 30.0], "elements": "Si Si O O O O Si Si O Si Si Si O O Si O O O O O Si Si Si O Si Si O O Si Si O Si O O O O O Si Si O O O O O O O O O O O Si O Si O O O Si O O O Si O O O O O O O O Si Si O O O O O O O O Hf Hf O Hf Hf O O Hf O O Hf Hf O O O Hf O O O O O O O Hf O O Hf Hf Hf Hf O O Hf Hf O O O Hf Hf O O O O O O Hf O O Hf Hf O O O O Hf O O Hf O O O Hf O Hf O Cs Cs O Cs Cs O O Cs O Cs Cs Cs", "tags": "010100010111011111010101011000001110111100011011101101011010000110011010122222112222222112211212121211111112222112212221112122121212211111221111111111111111", "positions_angstrom": [[0.085, 1.847, 6.073], [1.415, 8.562, 9.14], [5.733, 1.923, 8.735], [1.776, 1.626, 11.215], [9.48, 2.924, 5.442], [9.494, 8.159, 6.013], [8.336, 3.964, 6.069], [0.893, 8.035, 12.04], [6.788, 7.422, 5.783], [3.103, 2.626, 11.269], [6.842, 1.382, 9.792], [5.716, 1.4, 12.629], [6.843, 3.628, 5.494], [3.95, 6.012, 10.822], [5.132, 7.154, 10.676], [2.773, 4.058, 12.043], [5.252, 7.831, 12.12], [10.059, 7.898, 12.962], [8.656, 5.58, 5.964], [7.42, 8.166, 13.529], [0.212, 9.227, 6.364], [10.203, 4.792, 10.668], [4.4, 2.756, 8.34], [9.881, 4.518, 12.187], [8.275, 7.118, 6.445], [8.666, 9.87, 10.757], [2.138, 9.902, 9.767], [4.267, 8.167, 5.002], [3.259, 9.254, 5.752], [3.869, 7.798, 8.12], [1.657, 8.867, 5.641], [5.261, 3.991, 5.755], [5.114, 8.503, 14.763], [10.138, 0.093, 10.434], [1.951, 6.809, 12.42], [4.216, 2.88, 5.13], [4.151, 1.839, 12.226], [8.87, 8.954, 13.55], [5.835, 8.731, 13.381], [3.64, 3.031, 9.774], [1.594, 2.156, 5.524], [10.28, 0.24, 5.877], [2.362, 7.375, 8.548], [4.713, 8.118, 9.457], [1.365, 9.62, 12.239], [8.092, 7.309, 8.065], [8.294, 1.791, 9.288], [6.273, 2.184, 13.876], [6.59, 6.553, 10.218], [3.715, 9.208, 7.322], [8.086, 6.992, 9.649], [7.241, 10.317, 10.066], [5.203, 6.975, 5.681], [8.597, 8.3, 10.441], [8.313, 3.641, 7.649], [8.663, 10.099, 12.374], [1.227, 0.119, 10.907], [0.012, 2.103, 7.674], [9.091, 5.806, 10.005], [4.516, 6.73, 7.12], [3.172, 1.799, 5.801], [5.078, 5.465, 5.055], [3.427, 1.845, 7.412], [1.255, 5.324, 10.392], [10.11, 3.496, 9.708], [3.462, 0.288, 5.244], [4.916, 3.97, 7.367], [9.254, 9.54, 14.957], [6.509, 1.951, 11.272], [9.313, 2.744, 8.543], [2.478, 5.568, 11.404], [0.502, 9.185, 7.982], [4.466, 0.675, 19.022], [4.361, 4.264, 23.186], [1.885, 2.509, 24.943], [4.694, 6.014, 24.997], [9.943, 2.507, 24.998], [1.885, 6.011, 24.944], [2.568, 4.83, 19.13], [9.628, 9.488, 19.909], [3.251, 9.511, 23.47], [7.134, 9.512, 24.942], [5.839, 7.76, 24.572], [0.587, 4.256, 24.573], [4.361, 0.762, 23.186], [1.833, 7.762, 22.985], [0.586, 7.757, 24.572], [8.237, 7.762, 19.334], [2.675, 2.526, 17.88], [0.589, 0.757, 24.573], [8.502, 9.51, 23.47], [8.181, 9.538, 21.333], [8.214, 6.021, 21.311], [9.613, 0.758, 23.185], [4.203, 6.074, 19.701], [7.084, 7.757, 22.985], [0.26, 3.554, 19.844], [1.885, 9.509, 24.943], [10.345, 0.682, 19.226], [7.135, 6.012, 24.945], [10.011, 2.709, 17.353], [3.074, 9.319, 21.306], [6.85, 4.237, 20.788], [8.247, 2.479, 21.257], [5.687, 2.484, 20.783], [9.522, 6.117, 19.525], [1.648, 4.4, 20.929], [3.25, 6.013, 23.471], [5.836, 0.76, 24.573], [4.693, 9.51, 24.997], [7.131, 2.509, 24.942], [1.581, 7.861, 20.837], [9.251, 2.359, 19.187], [9.944, 6.008, 24.995], [1.834, 4.26, 22.987], [5.714, 5.977, 21.065], [8.5, 2.507, 23.471], [8.501, 6.008, 23.47], [4.691, 2.514, 24.998], [5.775, 9.544, 20.993], [5.164, 4.335, 19.12], [0.237, 7.954, 19.199], [9.611, 4.256, 23.186], [7.717, 0.896, 19.134], [3.251, 2.512, 23.47], [7.083, 0.759, 22.986], [1.696, 4.55, 15.94], [5.836, 4.261, 24.574], [1.13, 3.954, 17.67], [7.081, 4.262, 22.987], [2.971, 7.78, 19.19], [1.834, 0.762, 22.985], [9.612, 7.759, 23.183], [6.897, 7.714, 20.86], [8.15, 4.352, 19.273], [3.023, 6.068, 21.344], [6.823, 0.848, 20.897], [2.963, 2.812, 21.115], [4.362, 7.762, 23.184], [9.943, 9.508, 24.997], [3.959, 2.637, 19.41], [0.362, 9.317, 21.349], [4.24, 9.353, 19.763], [5.472, 7.706, 19.221], [9.992, 1.99, 13.561], [6.982, 4.744, 12.51], [0.66, 7.92, 10.431], [1.106, 0.205, 16.821], [9.909, 5.595, 14.872], [0.45, 6.077, 20.959], [5.781, 10.282, 12.824], [6.857, 0.538, 16.287], [10.334, 5.553, 17.841], [3.981, 3.258, 15.284], [7.025, 7.205, 16.711], [2.646, 7.284, 15.965]]}, "structure_after_r2SCAN": {"cell_angstrom": [10.5, 10.5, 30.0], "elements": "Si Si O O O O Si Si O Si Si Si O O Si O O O O O Si Si Si O Si Si O O Si Si O Si O O O O O Si Si O O O O O O O O O O O Si O Si O O O Si O O O Si O O O O O O O O Si Si O O O O O O O O Hf Hf O Hf Hf O O Hf O O Hf Hf O O O Hf O O O O O O O Hf O O Hf Hf Hf Hf O O Hf Hf O O O Hf Hf O O O O O O Hf O O Hf Hf O O O O Hf O O Hf O O O Hf O Hf O Cs Cs O Cs Cs O O Cs O Cs Cs Cs", "tags": "010100010111011111010101011000001110111100011011101101011010000110011010122222112222222112211212121211111112222112212221112122121212211111221111111111111111", "positions_angstrom": [[0.085, 1.847, 6.073], [1.419, 8.569, 9.139], [5.733, 1.923, 8.735], [1.713, 1.678, 11.12], [9.48, 2.924, 5.442], [9.494, 8.159, 6.013], [8.336, 3.964, 6.069], [0.88, 8.084, 12.017], [6.788, 7.422, 5.783], [3.048, 2.656, 11.235], [6.826, 1.412, 9.822], [5.581, 1.418, 12.667], [6.843, 3.628, 5.494], [3.965, 6.037, 10.834], [5.151, 7.164, 10.672], [2.746, 4.089, 12.004], [5.313, 7.875, 12.08], [10.035, 7.977, 12.914], [8.656, 5.58, 5.964], [7.432, 8.273, 13.526], [0.212, 9.227, 6.364], [10.259, 4.8, 10.608], [4.4, 2.756, 8.34], [9.958, 4.431, 12.106], [8.275, 7.118, 6.445], [8.67, 9.899, 10.682], [2.151, 9.912, 9.738], [4.267, 8.167, 5.002], [3.259, 9.254, 5.752], [3.869, 7.798, 8.12], [1.657, 8.867, 5.641], [5.261, 3.991, 5.755], [5.078, 8.433, 14.731], [10.141, 0.098, 10.329], [1.949, 6.872, 12.372], [4.216, 2.88, 5.13], [4.038, 1.798, 12.172], [8.868, 9.071, 13.493], [5.823, 8.75, 13.391], [3.632, 3.062, 9.749], [1.594, 2.156, 5.524], [10.28, 0.24, 5.877], [2.362, 7.375, 8.548], [4.722, 8.12, 9.443], [1.359, 9.671, 12.184], [8.092, 7.309, 8.065], [8.277, 1.994, 9.481], [6.066, 2.287, 13.884], [6.591, 6.537, 10.185], [3.715, 9.208, 7.322], [8.088, 6.992, 9.653], [7.291, 10.355, 9.913], [5.203, 6.975, 5.681], [8.569, 8.319, 10.418], [8.313, 3.641, 7.649], [8.639, 10.175, 12.278], [1.213, 0.153, 10.848], [0.012, 2.103, 7.674], [9.098, 5.818, 10.021], [4.516, 6.73, 7.12], [3.172, 1.799, 5.801], [5.078, 5.465, 5.055], [3.427, 1.845, 7.412], [1.284, 5.39, 10.341], [10.217, 3.582, 9.56], [3.462, 0.288, 5.244], [4.916, 3.97, 7.367], [9.305, 9.743, 14.835], [6.414, 1.881, 11.302], [9.313, 2.744, 8.543], [2.476, 5.613, 11.394], [0.502, 9.185, 7.982], [4.588, 1.495, 18.6], [4.59, 5.123, 22.838], [2.113, 3.368, 24.596], [4.922, 6.873, 24.65], [10.172, 3.366, 24.651], [2.114, 6.87, 24.597], [2.79, 5.698, 18.784], [9.83, 10.374, 19.529], [3.48, 10.37, 23.123], [7.362, 10.371, 24.595], [6.067, 8.619, 24.225], [0.816, 5.115, 24.226], [4.59, 1.621, 22.839], [2.062, 8.62, 22.637], [0.815, 8.616, 24.224], [8.431, 8.613, 18.966], [3.008, 3.446, 17.489], [0.818, 1.616, 24.226], [8.73, 10.369, 23.123], [8.407, 10.366, 20.994], [8.448, 6.873, 20.941], [9.842, 1.617, 22.838], [4.414, 6.942, 19.364], [7.312, 8.616, 22.638], [0.534, 4.344, 19.522], [2.113, 10.368, 24.596], [10.698, 1.546, 18.929], [7.364, 6.871, 24.597], [10.262, 3.512, 17.024], [3.281, 10.18, 20.96], [7.106, 5.099, 20.425], [8.498, 3.332, 20.89], [5.981, 3.298, 20.307], [9.755, 7.006, 19.182], [1.895, 5.26, 20.596], [3.479, 6.872, 23.123], [6.065, 1.619, 24.225], [4.922, 10.369, 24.65], [7.36, 3.368, 24.595], [1.781, 8.743, 20.508], [9.539, 3.16, 18.869], [10.173, 6.867, 24.648], [2.062, 5.119, 22.64], [5.949, 6.818, 20.702], [8.729, 3.366, 23.124], [8.73, 6.867, 23.123], [4.92, 3.372, 24.651], [5.993, 10.431, 20.632], [5.41, 5.226, 18.722], [0.448, 8.835, 18.821], [9.84, 5.115, 22.839], [8.102, 1.571, 18.843], [3.48, 3.371, 23.123], [7.312, 1.618, 22.639], [1.823, 5.255, 15.578], [6.065, 5.12, 24.226], [1.382, 4.749, 17.363], [7.31, 5.12, 22.64], [3.171, 8.64, 18.853], [2.062, 1.621, 22.638], [9.841, 8.618, 22.836], [7.117, 8.577, 20.517], [8.391, 5.208, 18.901], [3.253, 6.924, 21.003], [7.118, 1.664, 20.581], [3.244, 3.693, 20.751], [4.591, 8.621, 22.836], [10.172, 10.366, 24.65], [4.247, 3.503, 19.068], [0.545, 10.171, 20.988], [4.448, 10.206, 19.428], [5.684, 8.572, 18.898], [10.138, 1.984, 13.72], [7.098, 4.608, 12.355], [0.634, 7.952, 10.409], [1.873, 1.058, 16.847], [9.76, 5.61, 14.755], [0.684, 6.933, 20.592], [5.713, 10.312, 12.878], [6.831, 0.647, 16.292], [10.598, 6.378, 17.524], [4.35, 4.5, 15.056], [7.061, 7.29, 16.648], [1.993, 8.082, 15.987]]}, "run_times": ["melt and quench of 2 cells with the learned potential PET-MAD, 64 runs (156 atoms): 2,062 to 5,764 s each on 4 vCPUs (AMD EPYC, Intel Xeon).", "r²SCAN relaxation, 125 runs (156 atoms): 145 to 1,074 s each on 16 vCPUs (AMD EPYC, Intel Xeon).", "HSE06 single point, 4 runs (156 atoms): 440 to 993 s each on 16 vCPUs (AMD EPYC, Intel Xeon)."]}